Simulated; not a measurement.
{"formula": "SrCuMgF6", "space_group": "C2/c", "property": "magnetic ordering temperature, exchange couplings and magnons", "method": {"name": "r²SCAN+U (U = 3 eV on Cu) fit to collinear orders' energies, with a classical Monte Carlo", "program": "The DFT code and UppASD 6.0.2", "known_error": "Our tests had too few crystals with such spins to give its error."}, "notes": ["These values belong to the calculated collinear order, which may well not be the real one, and another order would have others.", "The couplings are from the energies of collinear orders, with the relaxed crystal held. 15 runs were made, in cells of up to 36 atoms. The k-meshes have 24 to 48 points.", "The Curie–Weiss temperature is much rougher than an ordering temperature, and can have the wrong sign where couplings compete.", "With the same couplings, quantum spins S would have mean-field and Curie–Weiss temperatures (S + 1)/S times as large as these classical ones.", "With a U the couplings and magnons may still be too strong. Classical spins order too low, which can hide that in the temperature.", "The remaining notes are on the crystal's structure and ground state.", "In our tests on five chlorides and bromides, the gap in r²SCAN with a U was up to 1.5 eV too narrow. We have tested no fluoride, whose gap may be several eV too narrow.", "r²SCAN+U can choose the wrong magnetic order, or give one to a crystal that really has none.", "With a U, an order of the d orbitals can distort a crystal far more than it really does."], "caution": "The crystal's structure or ground state is in some doubt; see the notes after the results.", "values": {"curie_temperature_K": null}, "structure": {"cell": {"a": 5.166, "b": 9.246, "c": 10.43, "beta": 91.26}, "sites": [["Sr", "4a", 0, 0, 0], ["Cu", "4e", 0, 0.334, 0.25], ["Mg", "4e", 0, 0.6658, 0.25], ["F", "8f", 0.1371, 0.4908, 0.6436], ["F", "8f", 0.1879, 0.1799, 0.6502], ["F", "8f", 0.1897, 0.184, 0.1389]], "relaxed_in": "r²SCAN+U (U = 3 eV on Cu)", "starting_structure": "a calculated one from the Alexandria database"}, "ground_state": {"method": "r²SCAN+U", "program": "dft", "energy_above_hull_meV_per_atom": 39, "magnetic_order": "ferromagnetic", "kind_of_order_is_decided_in_this_method": false}, "notes_on_the_results": {"notes": ["Without a U, this fit gave KCuF₃ five times its measured temperature, so with spins on Cu none of the figures below is given as a value.", "They are fitted to E = −Σ J e·e over pairs of unit vectors, so a positive J favours parallel spins. There are 6 couplings, out to 7.9 Å, which take in those of longer bonds. The fit misses the energies by 0.00 meV per spin, where those energies span 0.06 meV per spin. The spins are Cu 1.0 μB, by the orders' net moments.", "The chief couplings in meV, each with the first atom's number of such neighbours: Cu–Cu −0.01 (2 at 5.17 Å), +0.01 (4 at 5.30 Å), 0.00 (2 at 5.97 Å), 0.00 (2 at 6.05 Å), 0.00 (2 at 6.07 Å), −0.01 (2 at 7.88 Å).", "All of one atom's couplings add up to: Cu +0.02 meV.", "Cooled in UppASD, the model ends in a spiral with a period of about 15 Å, 0.01 meV per spin below this order. That gain is 52.9% of the cooled state's energy. In that state the Cu–Cu pairs at 5.30 Å that are parallel in this order have a mean cosine of +0.81, and the Cu–Cu pairs at 7.88 Å that are parallel in this order have a mean cosine of −0.98.", "In a classical Monte Carlo (UppASD) the cooled state orders at 0.10 K, against 0.18 K in mean field. That state isn't the collinear order that was calculated. The Curie–Weiss temperature is +0.08 K.", "The remaining notes are on the crystal's structure and ground state.", "The crystal's relaxation began in space group P-31c with 18 atoms in the primitive cell, and didn't keep that symmetry.", "The magnetic order is undecided, since the lowest states are too close to rank with confidence.", "The gap depends on the order: in r²SCAN+U and on the same k-points, another state, with opposed spins and no net moment, has a gap that is 0.06 eV wider."]}, "run_times": {"this_property": ["r²SCAN+U single point, 2 runs (18 atoms, 48 k-points, spin-polarised): 25 to 37 s each on 4 vCPUs (AMD EPYC).", "r²SCAN+U single point, 13 runs (36 atoms, 24 k-points, spin-polarised): 15 to 36 s each on 16 vCPUs (AMD EPYC), summing to 4.1 min.", "UppASD, classical Heisenberg Monte Carlo temperature scan with the model's ground state (2 spins and 14 couplings per cell, supercells of some thousands of spins): 51 s on 16 vCPUs (Intel Xeon).", "Together these used 83 vCPU-minutes."]}}